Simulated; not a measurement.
{"formula": "Bi2O2(SeO3)", "space_group": "Aem2", "property": "the electronic and static permittivities, Born charges and optical vibrations at Γ", "method": {"name": "the dielectric response, starting from the crystal as relaxed in PBE+D3", "program": "our DFT code", "run_in": "PBE+D3", "as_run": ["Our DFT code calculated the response to a field and the vibrations at Γ by perturbation theory in PBE+D3, for the relaxed crystal."], "by_quantity": ["birefringence: PBE+D3, of the electrons alone, at long wavelengths; in size", "refractive index: PBE+D3, of the electrons alone, at long wavelengths"], "in_general": "Perturbation theory gives the electronic permittivity and, except in most magnets, the Born charges. Where it can't take the ground state's functional, another stands in. Harmonic vibrations give the ions' part. Against measurements, r²SCAN's electronic permittivity was typically 5% off (HSE06's 2%), at worst 31% high or 66% low, and the top frequency 3%. Across 120 crystals, r²SCAN's static permittivity was typically 4% off below 20, and 21% above. Our DFT code gives the electrons' response and force constants. A repeat uses VASP. Our own scripts take slopes where runs give only forces or Berry phases, impose symmetry and sum rules, find the modes, and apply Gonze and Lee's formulas."}, "notes": ["Our DFT code calculated the response to a field and the vibrations at Γ by perturbation theory in PBE+D3, for the relaxed crystal."], "caution": "Some of these results are doubtful; see the notes after them.", "values": {"electronic_permittivity": 5.21, "static_permittivity": null, "refractive_index": 2.282, "birefringence": 0.132, "lowest_optical_vibration_at_Γ_in_cm⁻¹": -10, "highest_vibration_at_Γ_without_the_longitudinal_shift_in_cm⁻¹": 775, "highest_vibration_at_Γ_with_the_longitudinal_shift_in_cm⁻¹": 779}, "structure": {"cell": {"a": 11.386, "b": 16.422, "c": 5.524}, "sites": [["Bi", "4c", 0.1171, 0.25, 0], ["Bi", "4c", 0.3756, 0.25, 0.477], ["Bi", "8d", 0.1118, 0.085, 0.4695], ["Se", "8d", 0.3622, 0.0867, 0.9632], ["O", "4a", 0, 0, 0.2507], ["O", "4c", 0.2016, 0.25, 0.368], ["O", "8d", 0.009, 0.1625, 0.2025], ["O", "8d", 0.239, 0.0501, 0.1031], ["O", "8d", 0.2951, 0.156, 0.7669], ["O", "8d", 0.426, 0.1487, 0.1791]], "relaxed_in": "PBE+D3", "starting_structure": "a measured one from the Crystallography Open Database"}, "notes_on_the_results": {"notes": ["Electronic permittivity ε∞, with the ions held: 4.92 along a, 5.18 along b and 5.52 along c, with a mean of 5.21. Well below the gap and above the vibrations, the mean gives a refractive index of 2.282, and the birefringence is 0.132. Light that passes straight through the layers has indices of 2.275 and 2.350, which differ by 0.075.", "Born charges in e, as means over directions, with their range over an element's sites: Bi +4.10 to +4.53, Se +3.01, O −2.68 to −2.14.", "The static permittivity is too unsure to count as a result. A polar vibration, at 10i cm⁻¹, is too near zero to tell whether the crystal would distort, since for such a vibration a real frequency under 20 cm⁻¹ can't be told from an imaginary one. From the electrons and the real vibrations alone, the static permittivity would be 15.1 along a, 17.6 along b and 34.0 along c, with a mean of 22.2.", "Optical vibrations at Γ, without the longitudinal shift, run from 10i to 775 cm⁻¹, and number 93. The lowest one's kinetic energy is 67% Bi and 25% O, and the highest one's 89% O and 11% Se. With the field that a long polar wave brings, the highest frequency in any direction is 779 cm⁻¹.", "By site, the lowest vibration's kinetic energy is 50% Bi3, 17% Bi2 and 15% O2."], "on_the_method": {"caveats": ["The static permittivity is too unsure to count as a result. A polar vibration, at 10i cm⁻¹, is too near zero to tell whether the crystal would distort, since for such a vibration a real frequency under 20 cm⁻¹ can't be told from an imaginary one."]}}, "run_times": {"this_calculation": ["Our DFT code, PBE+D3 DFPT Γ-point phonons, permittivity and Born charges with their ground state (32 atoms, 45 k-points, 96-point k-mesh for the field's response in a reduced basis): 27 min on 16 vCPUs (AMD EPYC)."]}}